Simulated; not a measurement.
{"formula": "IrAuZn2", "space_group": "I4/mmm", "property": "relaxed structure and formation energy", "method": {"name": "r²SCAN", "program": "dft", "known_error": "On alloys and other crystals with few anions or none in our tests, it missed measured formation enthalpies by 0.05 eV per atom and volumes by 1.5% on average. Its competing phases and elements may have used any of our builds. Put on one zero, their energies agreed within 0.13 meV per atom in nine of ten, but about one magnetic run in fifty ended in another state."}, "notes": ["A learned potential took the relaxation's first steps, and DFT finished it. No distortion of lower symmetry was looked for, except any that an order of spins or orbitals brings, so the crystal may be unstable against one.", "The values with spin–orbit coupling rest on a further run, with no atom moved. All the others leave it out.", "The hull is built from a list of measured and predicted phases of these elements, in the same method. Most of those were relaxed by a learned potential and then loosely by DFT, which in a few left the potential's cell as it was.", "In our tests the cohesive energies of 22 transition metals missed by 0.4 eV per atom on average, and a compound carries its elements' errors in proportion.", "The states at the Fermi level are averaged over about 0.1 eV.", "The formation energy is relative to fcc Ir, fcc Au and hcp Zn."], "values": {"formation_energy_eV_per_atom": -0.213, "energy_above_hull_meV_per_atom": 33, "cohesive_energy_eV_per_atom": 3.59, "band_gap_eV": 0.0, "states_at_fermi_level_per_eV_per_atom": 0.25, "unenhanced_sommerfeld_coefficient_mJ_per_K2_per_mol_of_atoms": 0.58, "density_g_per_cm3": 14.97, "volume_Å3_per_atom": 14.42, "magnetic_order": "none", "formation_energy_with_spin_orbit_eV_per_atom": -0.213, "band_gap_with_spin_orbit_eV": 0.0, "states_at_fermi_level_with_spin_orbit_per_eV_per_atom": 0.26, "dimensions_of_bonding": 3, "is_polar": false, "nearest_neighbours_Å": {"Au–Zn": 2.68, "Ir–Zn": 2.68}, "neighbours": {"Ir": "8 Zn at 2.68 Å and 4 Au at 2.87 Å [cuboctahedron]", "Au": "8 Zn at 2.68 Å and 4 Ir at 2.87 Å [cuboctahedron]", "Zn": "4 Ir at 2.68 Å, 4 Au at 2.68 Å and 4 Zn at 2.87 Å [cuboctahedron]"}, "lowest_mixture_of_other_formulas": [{"formula": "Ir2AuZn4", "space_group": "Cmmm", "share_of_atoms": 0.795, "formation_energy_eV_per_atom": -0.275, "structure_is_by_analogy": true}, {"formula": "Au3Zn", "space_group": "Cmce", "share_of_atoms": 0.182, "formation_energy_eV_per_atom": -0.149, "structure_is_from": "the Materials Project"}, {"formula": "Ir", "share_of_atoms": 0.023}], "energy_above_that_mixture_meV_per_atom": 33}, "structure": {"cell": {"a": 4.055, "c": 7.016}, "sites": [["Ir", "2a", 0, 0, 0], ["Au", "2b", 0, 0, 0.5], ["Zn", "4d", 0, 0.5, 0.25]], "relaxed_in": "r²SCAN", "before_relaxation": {"source": "a calculated one from the Alexandria database", "space_group": "I4/mmm", "cell": {"a": 4.063, "c": 7.25}, "sites": [["Ir", "2a", 0, 0, 0], ["Au", "2b", 0, 0, 0.5], ["Zn", "4d", 0, 0.5, 0.25]]}}, "notes_on_the_results": {"notes": ["Another structure of this formula, one from Alexandria in space group P4/mmm, lies 26 meV per atom below the crystal. That structure has a formation energy of −0.239 eV per atom and 14.4 Å³ per atom, and is listed with 4 atoms in its primitive cell. On its own mesh of k-points, that structure's gap is zero in r²SCAN.", "No lower state came from starting with parallel spins."]}, "run_times": {"relaxation_and_ground_state": ["The learned potential PET-MAD, first guess at the structure, which DFT may not use (4 atoms): 8 s on 4 vCPUs (AMD EPYC).", "r²SCAN single point, 4 runs (4 atoms): from 7 s (144 k-points, spin-polarised) to 14 s (576 k-points, spin-polarised, light settings) on 4 vCPUs (Intel Xeon), summing to 37 s.", "r²SCAN relaxation (4 atoms, 9×9×9 k-mesh, 5 steps): 13 s on 4 vCPUs (Intel Xeon).", "r²SCAN relaxation (4 atoms, 3,888 k-points, 4 steps): 11 s on 16 vCPUs (Intel Xeon).", "r²SCAN single point with band energies (4 atoms, 800 k-points, bands at 301 k-points): 16 s on 4 vCPUs (Intel Xeon).", "r²SCAN single point with density of states (4 atoms, 14×14×14 k-mesh): 31 s on 4 vCPUs (Intel Xeon).", "r²SCAN+SOC single point with density of states (4 atoms, 14×14×14 k-mesh): 26 s on 16 vCPUs (Intel Xeon).", "Together these used 17 vCPU-minutes."]}}